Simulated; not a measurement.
{"pair": "V–Ge", "atomic_numbers": [23, 32], "series": ["Short-range repulsion between V and another atom", "Short-range repulsion between Ge and another atom"], "about": "The energy of two neutral atoms as they're pushed together, over that of the separate atoms in the same method. It sets how an ion scatters and slows in plasma etching, sputtering and implantation. Each value is that of the lowest electronic state found with the nuclei at rest. A real collision can be too fast to stay in that state, and can eject electrons, and in a solid the neighbours change the last few eV.", "method": "All-electron calculations in PySCF, spin-unrestricted, with scalar relativity (spin-free X2C), Gaussian nuclei, density fitting and no spin–orbit coupling. The basis is Dyall's uncontracted all-electron triple-zeta one, to which we added even-tempered diffuse functions, and d and f functions in its gaps. It has no counterpoise correction. Of the functionals, r²SCAN is the main one, and only ωB97M-V has a term for dispersion.", "search": "At each distance r²SCAN searched the spins and the numbers of filled σ, π, δ and φ orbitals, in the like double-zeta basis, with real orbitals and the symmetry C2v. It moved one electron at a time, tried the neighbouring distances' configurations and orbitals, and tried opposite spins on the two atoms. The other methods ranked up to twelve of its configurations within 2 eV of its lowest, in that basis. Its own lowest few and each of theirs were then run in the triple-zeta basis, where each method gives its lowest. They all start from r²SCAN's orbitals, so they can miss a state that it puts higher or lacks, as where Hartree–Fock would part the two spins further, or slide into another of the same symmetry. No solution's stability was tested, so one may be a saddle point, and too high. For each free atom, up to eight within 2 eV were run in every method. A d-block atom was also run from every high-spin filling of its s and d orbitals, and of their hybrids. Under about 100 eV, Hartree–Fock then made a like search of its own for the pair, and gives the lower of its two results. MP2 and CCSD(T) weren't run on that search's states.", "correlated_methods": "CCSD(T) is unrestricted MP2 in the triple-zeta basis, plus the difference between CCSD(T) and MP2 in the double-zeta one, without its highest empty orbitals. For the pair it's the lowest over the configurations that are lowest in r²SCAN, ωB97M-V or MP2. A run with an amplitude over 0.6 has broken down, and isn't counted, for the pair or for an atom. CCSD(T) also needs the same Hartree–Fock determinant in both bases. So under 100 eV it isn't given where a jump in the difference between their MP2 correlation energies suggests otherwise, as at about 0.2% of points. MP2 and CCSD(T) correlate the outer 35 of the 55 electrons, and are given only at distances where a gap still lies between those and the rest. In MP2 tests of four heavy pairs that freeze shallow shells, that raised the repulsion by up to 4% at 20 to 110 eV, and by up to 16% at a few eV.", "formulas": "ZBL, Kr–C and Molière aren't calculations of this pair. They're the general screened Coulomb formulas that simulators of sputtering and implantation use, with the last two on Firsov's screening length, as in SDTrimSP's manual (Mutzke et al., report IPP 2019-02).", "numerical_checks": "A sample of 89 pairs was searched again, about twice as widely. Atoms with open d shells are the hardest to search, and there is one such atom in 39 of those pairs, and two in 14. Of the sample's 1845 distances, the second search was over 0.05 eV lower at 5 (at worst by 0.08 eV, for Mg–La at 2.2 Å, or 4% of its energy of 2.11 eV), and the first at 4 (at worst by 0.12 eV, for Br–Zr at 2 Å, or 7.1% of its energy of -1.67 eV). At 24 test geometries of 12 pairs, a much finer grid, exact integrals on the same density, and dropping fewer nearly dependent functions each moved r²SCAN's repulsion by at most 0.004 eV, and at most 0.7%.", "lab_check": "This sort of pair hasn't been checked against measurements, which we have only for pairs of noble gases. Pairs of noble gases missed our check against 26 curves of 14 pairs, which were fitted to the scattering of fast beams between 1954 and 1974, and mostly come from one review (Leonas, Sov. Phys. Usp. 15, 266 (1973)). At the middles of those curves, from 0.4 to 78 eV, r²SCAN's closest approach is off by a mean 5.4% (the mark was 5%, the signed mean is +3.7% and the worst 13%), CCSD(T)'s by 5.4% and the ZBL formula's by 9.7%. In its changes between pairs, of a mean 0.61 Å, r²SCAN is off by 21% (the mark was a third), with the right sign in 219 of the 222 over 0.1 Å.", "doubts": ["CCSD(T) puts the free V atom's configuration that is lowest in r²SCAN 0.3 eV over another. So the two methods' curves end in unlike atoms, and r²SCAN's last few eV are less sure, as are the formulas' errors against them.", "Some of these results are doubtful; see the notes after them."], "free_atoms_in_r²SCAN": {"V": {"spin": 5, "highest_filled_level_eV": -2.8, "spin_in_other_methods": {"ωB97M-V": 3, "Hartree–Fock": 3, "CCSD(T)": 3}}, "Ge": {"spin": 2, "highest_filled_level_eV": -4.69}}, "energies_eV": [{"distance_Å": 0.25, "r²SCAN": 7938.0, "LDA": 7919.7, "PBE0": 7934.4, "ωB97M-V": 7938.5, "Hartree–Fock": 7946.0, "MP2": 7940.5, "CCSD(T)": 7941.3, "ZBL": 8014.1, "Kr–C": 8047.1, "Molière": 7994.1}, {"distance_Å": 0.3, "r²SCAN": 5151.7, "LDA": 5136.1, "PBE0": 5149.1, "ωB97M-V": 5152.3, "Hartree–Fock": 5160.0, "MP2": 5153.4, "CCSD(T)": 5154.4, "ZBL": 5223.6, "Kr–C": 5296.7, "Molière": 5428.8}, {"distance_Å": 0.35, "r²SCAN": 3538.5, "LDA": 3525.0, "PBE0": 3536.2, "ωB97M-V": 3539.1, "Hartree–Fock": 3545.6, "MP2": 3540.4, "CCSD(T)": 3541.0, "ZBL": 3551.8, "Kr–C": 3629.1, "Molière": 3859.3}, {"distance_Å": 0.4, "r²SCAN": 2507.6, "LDA": 2496.3, "PBE0": 2506.4, "ωB97M-V": 2508.6, "Hartree–Fock": 2516.9, "MP2": 2509.6, "CCSD(T)": 2510.4, "ZBL": 2496.3, "Kr–C": 2563.4, "Molière": 2834.3}, {"distance_Å": 0.45, "r²SCAN": 1739.4, "LDA": 1730.9, "PBE0": 1738.0, "ωB97M-V": 1739.9, "Hartree–Fock": 1743.6, "MP2": 1739.7, "CCSD(T)": 1740.2, "ZBL": 1801.8, "Kr–C": 1855.3, "Molière": 2131.2}, {"distance_Å": 0.5, "r²SCAN": 1232.2, "LDA": 1225.0, "PBE0": 1231.3, "ωB97M-V": 1232.8, "Hartree–Fock": 1236.2, "MP2": 1231.9, "CCSD(T)": 1232.6, "ZBL": 1329.2, "Kr–C": 1370.1, "Molière": 1631.0}, {"distance_Å": 0.6, "r²SCAN": 667.9, "LDA": 662.7, "PBE0": 667.5, "ωB97M-V": 668.5, "Hartree–Fock": 671.6, "MP2": 667.3, "CCSD(T)": 668.2, "ZBL": 761.6, "Kr–C": 784.6, "Molière": 991.3}, {"distance_Å": 0.7, "r²SCAN": 396.7, "LDA": 392.5, "PBE0": 396.7, "ωB97M-V": 397.4, "Hartree–Fock": 401.5, "MP2": 396.2, "CCSD(T)": 397.4, "ZBL": 459.8, "Kr–C": 472.8, "Molière": 623.3}, {"distance_Å": 0.8, "r²SCAN": 249.3, "LDA": 245.4, "PBE0": 249.5, "ωB97M-V": 250.0, "Hartree–Fock": 255.5, "MP2": 248.8, "CCSD(T)": 250.3, "ZBL": 288.5, "Kr–C": 296.2, "Molière": 400.9}, {"distance_Å": 0.9, "r²SCAN": 158.3, "LDA": 154.8, "PBE0": 158.9, "ωB97M-V": 159.2, "Hartree–Fock": 166.0, "MP2": 157.9, "CCSD(T)": 159.6, "ZBL": 186.5, "Kr–C": 191.2, "Molière": 262.2}, {"distance_Å": 1.0, "r²SCAN": 100.2, "LDA": 96.95, "PBE0": 100.8, "ωB97M-V": 101.0, "Hartree–Fock": 106.9, "MP2": 101.1, "CCSD(T)": 101.7, "ZBL": 123.5, "Kr–C": 126.2, "Molière": 173.7}, {"distance_Å": 1.1, "r²SCAN": 62.92, "LDA": 60.2, "PBE0": 63.52, "ωB97M-V": 63.89, "Hartree–Fock": 68.88, "MP2": 62.39, "CCSD(T)": 64.04, "ZBL": 83.51, "Kr–C": 84.81, "Molière": 116.3}, {"distance_Å": 1.2, "r²SCAN": 39.46, "LDA": 37.04, "PBE0": 40.1, "ωB97M-V": 40.37, "Hartree–Fock": 45.11, "MP2": 39.5, "CCSD(T)": 40.48, "ZBL": 57.49, "Kr–C": 57.78, "Molière": 78.48}, {"distance_Å": 1.3, "r²SCAN": 24.77, "LDA": 22.61, "PBE0": 25.4, "ωB97M-V": 25.58, "Hartree–Fock": 30.08, "MP2": 24.48, "CCSD(T)": 25.55, "ZBL": 40.23, "Kr–C": 39.8, "Molière": 53.34}, {"distance_Å": 1.4, "r²SCAN": 15.41, "LDA": 13.51, "PBE0": 16.01, "ωB97M-V": 16.12, "Hartree–Fock": 19.91, "MP2": 15.72, "CCSD(T)": 16.11, "ZBL": 28.57, "Kr–C": 27.65, "Molière": 36.47}, {"distance_Å": 1.5, "r²SCAN": 9.064, "LDA": 7.497, "PBE0": 9.608, "ωB97M-V": 9.814, "Hartree–Fock": 13.28, "MP2": 9.267, "CCSD(T)": 9.709, "ZBL": 20.57, "Kr–C": 19.35, "Molière": 25.06}, {"distance_Å": 1.6, "r²SCAN": 4.895, "LDA": 3.427, "PBE0": 5.424, "ωB97M-V": 5.646, "Hartree–Fock": 8.895, "MP2": 5.777, "CCSD(T)": 5.499, "ZBL": 15.0, "Kr–C": 13.62, "Molière": 17.3}, {"distance_Å": 1.8, "r²SCAN": 0.458, "LDA": -0.839, "PBE0": 0.953, "ωB97M-V": 1.206, "Hartree–Fock": 3.932, "MP2": 0.955, "CCSD(T)": 0.988, "ZBL": 8.246, "Kr–C": 6.838, "Molière": 8.336}, {"distance_Å": 2.0, "r²SCAN": -1.261, "LDA": -2.342, "PBE0": -0.822, "ωB97M-V": -0.563, "Hartree–Fock": 1.566, "MP2": -0.295, "CCSD(T)": -0.72, "ZBL": 4.714, "Kr–C": 3.483, "Molière": 4.067}, {"distance_Å": 2.2, "r²SCAN": -1.827, "LDA": -2.915, "PBE0": -1.552, "ωB97M-V": -1.37, "Hartree–Fock": -0.071, "MP2": -0.696, "CCSD(T)": -1.312, "ZBL": 2.782, "Kr–C": 1.794, "Molière": 2.005}], "closest_approach": {"about": "The turning point of a head-on collision with that energy in the centre-of-mass frame, by interpolating each method's energies.", "values": [{"energy_eV": 1, "distance_Å": {"r²SCAN": 1.762, "LDA": 1.689, "PBE0": 1.796, "ωB97M-V": 1.816, "Hartree–Fock": 2.045, "MP2": 1.796, "CCSD(T)": 1.799, "ZBL": 2.617, "Kr–C": 2.378, "Molière": 2.399}, "formulas'_errors_in_%_of_r²SCAN's_distance": {"ZBL": 48.5, "Kr–C": 35.0, "Molière": 36.1}, "of_the_methods_but_Hartree–Fock": {"spread_in_%_of_r²SCAN's_distance": 7.2, "against_ZBL": "all stop the atoms closer together"}}, {"energy_eV": 3, "distance_Å": {"r²SCAN": 1.665, "LDA": 1.614, "PBE0": 1.686, "ωB97M-V": 1.696, "Hartree–Fock": 1.87, "MP2": 1.688, "CCSD(T)": 1.687, "ZBL": 2.171, "Kr–C": 2.045, "Molière": 2.086}, "formulas'_errors_in_%_of_r²SCAN's_distance": {"ZBL": 30.4, "Kr–C": 22.8, "Molière": 25.3}, "of_the_methods_but_Hartree–Fock": {"spread_in_%_of_r²SCAN's_distance": 5.0, "against_ZBL": "all stop the atoms closer together"}}, {"energy_eV": 10, "distance_Å": {"r²SCAN": 1.482, "LDA": 1.453, "PBE0": 1.492, "ωB97M-V": 1.496, "Hartree–Fock": 1.571, "MP2": 1.485, "CCSD(T)": 1.494, "ZBL": 1.734, "Kr–C": 1.689, "Molière": 1.75}, "formulas'_errors_in_%_of_r²SCAN's_distance": {"ZBL": 17.0, "Kr–C": 13.9, "Molière": 18.0}, "of_the_methods_but_Hartree–Fock": {"spread_in_%_of_r²SCAN's_distance": 2.9, "against_ZBL": "all stop the atoms closer together"}}, {"energy_eV": 30, "distance_Å": {"r²SCAN": 1.259, "LDA": 1.243, "PBE0": 1.264, "ωB97M-V": 1.265, "Hartree–Fock": 1.301, "MP2": 1.257, "CCSD(T)": 1.265, "ZBL": 1.385, "Kr–C": 1.377, "Molière": 1.452}, "formulas'_errors_in_%_of_r²SCAN's_distance": {"ZBL": 10.0, "Kr–C": 9.4, "Molière": 15.3}, "of_the_methods_but_Hartree–Fock": {"spread_in_%_of_r²SCAN's_distance": 1.8, "against_ZBL": "all stop the atoms closer together"}}, {"energy_eV": 100, "distance_Å": {"r²SCAN": 1.0, "LDA": 0.993, "PBE0": 1.002, "ωB97M-V": 1.002, "Hartree–Fock": 1.015, "MP2": 1.002, "CCSD(T)": 1.004, "ZBL": 1.053, "Kr–C": 1.058, "Molière": 1.138}, "formulas'_errors_in_%_of_r²SCAN's_distance": {"ZBL": 5.3, "Kr–C": 5.8, "Molière": 13.8}, "of_the_methods_but_Hartree–Fock": {"spread_in_%_of_r²SCAN's_distance": 1.0, "against_ZBL": "all stop the atoms closer together"}}, {"energy_eV": 300, "distance_Å": {"r²SCAN": 0.759, "LDA": 0.757, "PBE0": 0.76, "ωB97M-V": 0.76, "Hartree–Fock": 0.764, "MP2": 0.759, "CCSD(T)": 0.76, "ZBL": 0.791, "Kr–C": 0.797, "Molière": 0.868}, "formulas'_errors_in_%_of_r²SCAN's_distance": {"ZBL": 4.2, "Kr–C": 5.0, "Molière": 14.3}, "of_the_methods_but_Hartree–Fock": {"spread_in_%_of_r²SCAN's_distance": 0.5, "against_ZBL": "all stop the atoms closer together"}}, {"energy_eV": 1000, "distance_Å": {"r²SCAN": 0.532, "LDA": 0.531, "PBE0": 0.532, "ωB97M-V": 0.532, "Hartree–Fock": 0.533, "MP2": 0.532, "CCSD(T)": 0.532, "ZBL": 0.55, "Kr–C": 0.555, "Molière": 0.598}, "formulas'_errors_in_%_of_r²SCAN's_distance": {"ZBL": 3.3, "Kr–C": 4.3, "Molière": 12.4}, "of_the_methods_but_Hartree–Fock": {"spread_in_%_of_r²SCAN's_distance": 0.2, "against_ZBL": "all stop the atoms closer together"}}, {"energy_eV": 3000, "distance_Å": {"r²SCAN": 0.3739, "LDA": 0.3733, "PBE0": 0.3738, "ωB97M-V": 0.3739, "Hartree–Fock": 0.3743, "MP2": 0.374, "CCSD(T)": 0.374, "ZBL": 0.3734, "Kr–C": 0.3769, "Molière": 0.3905}, "formulas'_errors_in_%_of_r²SCAN's_distance": {"ZBL": -0.1, "Kr–C": 0.8, "Molière": 4.4}, "of_the_methods_but_Hartree–Fock": {"spread_in_%_of_r²SCAN's_distance": 0.2, "against_ZBL": "they disagree on the sign"}}]}, "momentum_transfer_cross_section": {"about": "The classical scattering integral of 1 − cos θ over the impact area, at that energy in the centre-of-mass frame, by our own quadrature. A calculated curve counts only where it's positive, so the pair's attraction is left out. The nuclear stopping is the energy that the moving atom loses to one at rest, integrated over the impact area, and so is that area times half its loss in a head-on collision. It's for the elements' mean masses, and leaves out electronic stopping.", "values": [{"energy_eV": 100, "area_Å²": {"r²SCAN": 3.66, "LDA": 3.61, "PBE0": 3.68, "ωB97M-V": 3.68, "Hartree–Fock": 3.78, "MP2": 3.65, "CCSD(T)": 3.69, "ZBL": 4.13, "Kr–C": 4.15, "Molière": 4.74}, "formulas'_errors_in_%_of_r²SCAN's_area": {"ZBL": 12.6, "Kr–C": 13.4, "Molière": 29.3}, "nuclear_stopping": {"V on Ge": {"energy_in_the_laboratory_eV": 170, "eV_Å²": {"r²SCAN": 302.0, "ZBL": 340.0}}, "Ge on V": {"energy_in_the_laboratory_eV": 243, "eV_Å²": {"r²SCAN": 431.0, "ZBL": 485.0}}}}, {"energy_eV": 300, "area_Å²": {"r²SCAN": 2.23, "LDA": 2.21, "PBE0": 2.23, "ωB97M-V": 2.23, "Hartree–Fock": 2.26, "MP2": 2.22, "CCSD(T)": 2.23, "ZBL": 2.4, "Kr–C": 2.44, "Molière": 2.87}, "formulas'_errors_in_%_of_r²SCAN's_area": {"ZBL": 7.8, "Kr–C": 9.5, "Molière": 28.9}, "nuclear_stopping": {"V on Ge": {"energy_in_the_laboratory_eV": 510, "eV_Å²": {"r²SCAN": 551.0, "ZBL": 594.0}}, "Ge on V": {"energy_in_the_laboratory_eV": 728, "eV_Å²": {"r²SCAN": 786.0, "ZBL": 847.0}}}}, {"energy_eV": 1000, "area_Å²": {"r²SCAN": 1.12, "LDA": 1.12, "PBE0": 1.12, "ωB97M-V": 1.12, "Hartree–Fock": 1.13, "MP2": 1.12, "CCSD(T)": 1.12, "ZBL": 1.21, "Kr–C": 1.23, "Molière": 1.46}, "formulas'_errors_in_%_of_r²SCAN's_area": {"ZBL": 7.8, "Kr–C": 9.8, "Molière": 29.7}, "nuclear_stopping": {"V on Ge": {"energy_in_the_laboratory_eV": 1701, "eV_Å²": {"r²SCAN": 927.0, "ZBL": 999.0}}, "Ge on V": {"energy_in_the_laboratory_eV": 2426, "eV_Å²": {"r²SCAN": 1320.0, "ZBL": 1420.0}}}}, {"energy_eV": 3000, "area_Å²": {"r²SCAN": 0.574, "LDA": 0.572, "PBE0": 0.574, "ωB97M-V": 0.574, "Hartree–Fock": 0.575, "MP2": 0.574, "CCSD(T)": 0.574, "ZBL": 0.587, "Kr–C": 0.599, "Molière": 0.672}, "formulas'_errors_in_%_of_r²SCAN's_area": {"ZBL": 2.3, "Kr–C": 4.4, "Molière": 17.1}, "nuclear_stopping": {"V on Ge": {"energy_in_the_laboratory_eV": 5104, "eV_Å²": {"r²SCAN": 1420.0, "ZBL": 1450.0}}, "Ge on V": {"energy_in_the_laboratory_eV": 7277, "eV_Å²": {"r²SCAN": 2020.0, "ZBL": 2070.0}}}}]}, "electronic_states": {"about": "In r²SCAN. The screening is the energy as a share of the bare nuclei's repulsion. The spin is the excess of electrons with one spin over those with the other, or 2S. Where S² is well over S(S + 1), the determinant mixes several spin states, and its spin needn't be the true ground state's. Other methods' spins are given where their lowest configuration's differs. A dipole is positive if the second atom's end is. The next configuration's energy is over the lowest's, and is given only where one that was run lies within 1 eV. It has to differ in its numbers of σ, π, δ or φ electrons, or of doubly filled orbitals.", "values": [{"distance_Å": 0.25, "screening": 0.187, "electrons": "23 σ, 24 π, 8 δ", "spin": 1, "S²": 0.75, "highest_filled_level_eV": -5.89, "dipole_D": -0.61, "starts_tried": 6}, {"distance_Å": 0.3, "screening": 0.146, "electrons": "23 σ, 24 π, 8 δ", "spin": 1, "S²": 0.76, "highest_filled_level_eV": -5.41, "dipole_D": -0.79, "starts_tried": 7}, {"distance_Å": 0.35, "screening": 0.117, "electrons": "23 σ, 24 π, 8 δ", "spin": 1, "S²": 0.76, "highest_filled_level_eV": -4.88, "dipole_D": -1.82, "starts_tried": 7}, {"distance_Å": 0.4, "screening": 0.0946, "electrons": "24 σ, 24 π, 7 δ", "spin": 1, "S²": 0.75, "highest_filled_level_eV": -6.32, "dipole_D": -2.72, "starts_tried": 8}, {"distance_Å": 0.45, "screening": 0.0739, "electrons": "24 σ, 24 π, 7 δ", "spin": 1, "S²": 0.75, "highest_filled_level_eV": -5.12, "dipole_D": -3.97, "next_configuration_eV": 0.72, "starts_tried": 14}, {"distance_Å": 0.5, "screening": 0.0581, "electrons": "24 σ, 23 π, 8 δ", "spin": 1, "S²": 0.76, "highest_filled_level_eV": -4.24, "dipole_D": -3.09, "next_configuration_eV": 0.75, "starts_tried": 14}, {"distance_Å": 0.6, "screening": 0.0378, "electrons": "24 σ, 23 π, 8 δ", "spin": 1, "S²": 0.76, "highest_filled_level_eV": -3.91, "dipole_D": -3.83, "starts_tried": 15}, {"distance_Å": 0.7, "screening": 0.0262, "electrons": "24 σ, 23 π, 8 δ", "spin": 1, "S²": 0.76, "highest_filled_level_eV": -3.91, "dipole_D": -4.31, "starts_tried": 14}, {"distance_Å": 0.8, "screening": 0.0188, "electrons": "24 σ, 23 π, 8 δ", "spin": 1, "S²": 0.76, "highest_filled_level_eV": -4.04, "dipole_D": -4.45, "next_configuration_eV": 0.47, "starts_tried": 15}, {"distance_Å": 0.9, "screening": 0.0134, "electrons": "24 σ, 24 π, 7 δ", "spin": 1, "S²": 0.76, "highest_filled_level_eV": -4.29, "dipole_D": -5.09, "starts_tried": 15}, {"distance_Å": 1.0, "screening": 0.00945, "electrons": "24 σ, 24 π, 7 δ", "spin": 1, "S²": 0.76, "highest_filled_level_eV": -3.06, "dipole_D": -4.49, "spin_in_other_methods": {"Hartree–Fock": "3, though it failed on another state, which may be lower", "MP2": "3, though it failed on another state, which may be lower", "CCSD(T)": "3, though it failed on another state, which may be lower"}, "next_configuration_eV": 0.29, "starts_tried": 18}, {"distance_Å": 1.1, "screening": 0.00653, "electrons": "25 σ, 24 π, 6 δ", "spin": 3, "S²": 3.79, "highest_filled_level_eV": -3.92, "dipole_D": -1.35, "spin_in_other_methods": {"MP2": 1}, "next_configuration_eV": 0.79, "starts_tried": 16}, {"distance_Å": 1.2, "screening": 0.00447, "electrons": "25 σ, 24 π, 6 δ", "spin": 3, "S²": 3.79, "highest_filled_level_eV": -3.93, "dipole_D": -2.43, "spin_in_other_methods": {"MP2": 1}, "starts_tried": 27}, {"distance_Å": 1.3, "screening": 0.00304, "electrons": "25 σ, 24 π, 6 δ", "spin": 3, "S²": 3.8, "highest_filled_level_eV": -3.61, "dipole_D": -3.09, "spin_in_other_methods": {"MP2": 1}, "next_configuration_eV": 0.66, "starts_tried": 26}, {"distance_Å": 1.4, "screening": 0.00204, "electrons": "26 σ, 24 π, 5 δ", "spin": 3, "S²": 3.8, "highest_filled_level_eV": -3.84, "dipole_D": -1.4, "next_configuration_eV": 0.08, "starts_tried": 41}, {"distance_Å": 1.5, "screening": 0.00128, "electrons": "26 σ, 24 π, 5 δ", "spin": 3, "S²": 3.8, "highest_filled_level_eV": -4.22, "dipole_D": -0.97, "spin_in_other_methods": {"MP2": 1}, "next_configuration_eV": 0.49, "starts_tried": 33}, {"distance_Å": 1.6, "screening": 0.000739, "electrons": "26 σ, 24 π, 5 δ", "spin": 3, "S²": 3.82, "highest_filled_level_eV": -4.4, "dipole_D": -1.45, "next_configuration_eV": 0.78, "starts_tried": 30}, {"distance_Å": 1.8, "screening": 7.77e-05, "electrons": "26 σ, 24 π, 5 δ", "spin": 3, "S²": 3.97, "highest_filled_level_eV": -4.63, "dipole_D": -2.23, "spin_in_other_methods": {"MP2": 1}, "next_configuration_eV": 0.69, "starts_tried": 29}, {"distance_Å": 2.0, "screening": -0.000238, "electrons": "26 σ, 24 π, 5 δ", "spin": 3, "S²": 4.37, "highest_filled_level_eV": -4.47, "dipole_D": -2.81, "spin_in_other_methods": {"Hartree–Fock": 1}, "next_configuration_eV": 0.3, "starts_tried": 38}, {"distance_Å": 2.2, "screening": -0.000379, "electrons": "27 σ, 23 π, 5 δ", "spin": 3, "S²": 4.38, "highest_filled_level_eV": -4.41, "dipole_D": -3.14, "spin_in_other_methods": {"LDA": 5, "PBE0": 5, "Hartree–Fock": 1, "MP2": 1}, "next_configuration_eV": 0.02, "starts_tried": 44}]}, "convergence_with_the_basis": [{"distance_Å": 0.4, "r²SCAN_eV": {"double_zeta": 2536.9, "triple_zeta": 2507.6, "quadruple_zeta": 2505.4}, "triple_over_quadruple_in_%": 0.1}, {"distance_Å": 0.8, "r²SCAN_eV": {"double_zeta": 253.4, "triple_zeta": 249.3, "quadruple_zeta": 248.7}, "triple_over_quadruple_in_%": 0.2}, {"distance_Å": 1.3, "r²SCAN_eV": {"double_zeta": 24.85, "triple_zeta": 24.77, "quadruple_zeta": 24.74}, "triple_over_quadruple_in_%": 0.1}, {"distance_Å": 1.6, "r²SCAN_eV": {"double_zeta": 4.847, "triple_zeta": 4.895, "quadruple_zeta": 4.883}, "triple_over_quadruple_in_%": 0.3}], "against_VASP": {"about": "How close VASP's PAW files can come. These are other runs than those above: r²SCAN without spin and with Fermi smearing of 0.3 eV, for the pair and its atoms, so that both codes treat spin and occupations alike. The values are free energies. VASP had its PBE-made files, a cubic box of 11 Å and the stated cutoff. Its error is against PySCF with all electrons, and includes those of its frozen cores, its overlapping spheres, its cutoff and its box, and that of PySCF's basis. The box's reached 3.5% in tests with Cs, at 3 eV. VASP's error is given as a percentage only where the all-electron repulsion is over 3 eV. A null is a run that didn't converge or finish, as VASP's may not where its spheres overlap far.", "values": [{"distance_Å": 0.9, "all_electrons_eV": 156.0, "VASP_eV": {"V and Ge at 400 eV": 53.74, "V_pv and Ge_d at 400 eV": 151.8, "V_sv_GW and Ge_sv_GW at 900 eV": 225.5}, "error_in_%": {"V and Ge at 400 eV": -65.5, "V_pv and Ge_d at 400 eV": -2.7, "V_sv_GW and Ge_sv_GW at 900 eV": 44.6}}, {"distance_Å": 1.0, "all_electrons_eV": 97.83, "VASP_eV": {"V and Ge at 400 eV": 37.91, "V_pv and Ge_d at 400 eV": 88.64, "V_sv_GW and Ge_sv_GW at 900 eV": 125.4}, "error_in_%": {"V and Ge at 400 eV": -61.3, "V_pv and Ge_d at 400 eV": -9.4, "V_sv_GW and Ge_sv_GW at 900 eV": 28.2}}, {"distance_Å": 1.1, "all_electrons_eV": 61.08, "VASP_eV": {"V and Ge at 400 eV": 26.52, "V_pv and Ge_d at 400 eV": 52.21, "V_sv_GW and Ge_sv_GW at 900 eV": 70.9}, "error_in_%": {"V and Ge at 400 eV": -56.6, "V_pv and Ge_d at 400 eV": -14.5, "V_sv_GW and Ge_sv_GW at 900 eV": 16.1}}, {"distance_Å": 1.2, "all_electrons_eV": 38.05, "VASP_eV": {"V and Ge at 400 eV": 18.34, "V_pv and Ge_d at 400 eV": 31.49, "V_sv_GW and Ge_sv_GW at 900 eV": 41.03}, "error_in_%": {"V and Ge at 400 eV": -51.8, "V_pv and Ge_d at 400 eV": -17.2, "V_sv_GW and Ge_sv_GW at 900 eV": 7.8}}, {"distance_Å": 1.3, "all_electrons_eV": 23.41, "VASP_eV": {"V and Ge at 400 eV": 12.45, "V_pv and Ge_d at 400 eV": 19.43, "V_sv_GW and Ge_sv_GW at 900 eV": 24.18}, "error_in_%": {"V and Ge at 400 eV": -46.8, "V_pv and Ge_d at 400 eV": -17.0, "V_sv_GW and Ge_sv_GW at 900 eV": 3.3}}, {"distance_Å": 1.4, "all_electrons_eV": 13.93, "VASP_eV": {"V and Ge at 400 eV": 8.098, "V_pv and Ge_d at 400 eV": 12.01, "V_sv_GW and Ge_sv_GW at 900 eV": 14.15}, "error_in_%": {"V and Ge at 400 eV": -41.9, "V_pv and Ge_d at 400 eV": -13.8, "V_sv_GW and Ge_sv_GW at 900 eV": 1.6}}, {"distance_Å": 1.5, "all_electrons_eV": 7.64, "VASP_eV": {"V and Ge at 400 eV": 4.776, "V_pv and Ge_d at 400 eV": 7.011, "V_sv_GW and Ge_sv_GW at 900 eV": 7.764}, "error_in_%": {"V and Ge at 400 eV": -37.5, "V_pv and Ge_d at 400 eV": -8.2, "V_sv_GW and Ge_sv_GW at 900 eV": 1.6}}, {"distance_Å": 1.6, "all_electrons_eV": 3.429, "VASP_eV": {"V and Ge at 400 eV": 2.166, "V_pv and Ge_d at 400 eV": 3.376, "V_sv_GW and Ge_sv_GW at 900 eV": 3.53}, "error_in_%": {"V and Ge at 400 eV": -36.8, "V_pv and Ge_d at 400 eV": -1.5, "V_sv_GW and Ge_sv_GW at 900 eV": 2.9}}, {"distance_Å": 1.8, "all_electrons_eV": -1.173, "VASP_eV": {"V and Ge at 400 eV": -1.377, "V_pv and Ge_d at 400 eV": -1.075, "V_sv_GW and Ge_sv_GW at 900 eV": -1.117}}, {"distance_Å": 2.0, "all_electrons_eV": -2.961, "VASP_eV": {"V and Ge at 400 eV": -3.02, "V_pv and Ge_d at 400 eV": -2.906, "V_sv_GW and Ge_sv_GW at 900 eV": -2.934}}, {"distance_Å": 2.2, "all_electrons_eV": -3.427, "VASP_eV": {"V and Ge at 400 eV": -3.455, "V_pv and Ge_d at 400 eV": -3.394, "V_sv_GW and Ge_sv_GW at 900 eV": -3.412}}]}, "notes_on_the_results": {"doubts": ["At 1.2, 1.3, 2.2 Å a coupled-cluster amplitude is over 0.25, so one determinant describes the pair poorly, and MP2 and CCSD(T) are less sure there."]}, "run_times": ["a free atom's levels in PySCF, in r²SCAN and then Hartree–Fock, to choose its frozen core, 2 runs (1 atoms): 3 to 5 s each on 16 vCPUs (AMD EPYC).", "all-electron runs of a free atom in PySCF: a search of its configurations in r²SCAN, and then LDA, PBE0, ωB97M-V, Hartree–Fock, MP2 and CCSD(T), 2 runs (1 atoms): 30 to 179 s each on 16 vCPUs (AMD EPYC).", "all-electron runs of the pair at each distance in PySCF: a search of its configurations in r²SCAN, and then LDA, PBE0, ωB97M-V, Hartree–Fock, MP2 and CCSD(T) (2 atoms): 5,055 s on 32 vCPUs (AMD EPYC).", "a search of the pair's configurations, in all-electron Hartree–Fock in PySCF (2 atoms): 3,251 s on 16 vCPUs (Intel Xeon).", "all-electron runs of a free atom in PySCF, from each high-spin filling of its s and d orbitals: r²SCAN, LDA, PBE0, ωB97M-V, Hartree–Fock, MP2 and CCSD(T) (1 atoms): 87 s on 16 vCPUs (Intel Xeon).", "all-electron r²SCAN single points without spin in PySCF, of the pair and its atoms (2 atoms): 163 s on 16 vCPUs (Intel Xeon)."]}